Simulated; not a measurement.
{"material": "monolayer SnO on Cr(110)", "family": "contacts to monolayer semiconductors", "design": {"channel": "SnO", "contact": "Cr", "face": null}, "system": "monolayer SnO on Cr(110)", "channel": "SnO", "contact": "Cr", "contact_structure": "bcc", "contact_face": "(110)", "method": "One unstrained sheet on a slab of the contact, relaxed in r²SCAN+rVV10 by our DFT code, with 0.1 eV of Gaussian smearing, from a structure that the learned potential PET-MAD had chosen and relaxed. The free sheet's HSE06 band edges, with spin–orbit shifts from r²SCAN in VASP, are placed by the electrostatic potential at the sheet's innermost atoms. The values are the cells' weighted mean.", "check_against_measurements": {"summary": "Against published spectra of 18 monolayers on clean conductors (such as those of Bruix et al.), hole barriers were 0.20 eV off (root mean square, and 0.64 at worst), and the change from one channel to another 0.13 eV off, while three monolayer transistors' electron barriers (Xing et al. and Liu et al.) were 0.16 to 0.63 eV under the calculated ones. The change from one contact to another is much less sure: in those spectra it was 0.23 eV off, no better than predicting no change (0.20), and in devices, mostly of thicker flakes that were calculated as one sheet, it was 0.34 eV off against 0.42, a gain that rests on one laboratory's series, with only 5 of 14 large calculated changes measured at half their size or more. One more measured contact gave no result, as its relaxation didn't settle. A later comparison, with one spectrum each of MoSSe, WSSe, PtTe₂, phosphorene, arsenene and PbI₂ (such as that of Sakano et al.), was worse: their hole barriers were 0.38 eV off (0.73 for phosphorene), and a change of channel 0.41 eV, against 0.73 for predicting none. Beyond those, only the dichalcogenides of Mo and W, PtSe₂, InSe and GaSe were compared. The other properties, the metallic compounds and most of the other contacts weren't.", "properties": {"electron barrier": {"bar": "missed, with an error of 0.23 eV in a change of contact in spectra, against 0.20 for predicting no change, though it met the bar in devices and, over all the spectra, for a change of channel", "least_change_taken_as_resolved": "0.45 eV"}, "hole barrier": {"bar": "missed, with an error of 0.23 eV in a change of contact in spectra, against 0.20 for predicting no change, though it met the bar in devices and, over all the spectra, for a change of channel", "least_change_taken_as_resolved": "0.45 eV"}}, "failed": {"a barrier's change between two contacts, against spectra": "an error in a change of 0.23 eV, against a bar of 0.40 and 0.20 for predicting no change, though it beat that against devices"}}, "limits": "This is an ideal, clean and static contact to an undoped sheet, unlike a metal that is evaporated straight onto one. The free sheet's edges are moved rigidly, which leaves out the contact's screening of the gap and the mixing of their states. Barriers read from transistors can be far lower. Only pure Fe, Co and Ni have spin, and no charge density wave is looked for, though a contact's free top layer can relax into one. The sheet can shift one thin slab's work function by up to about 0.3 eV.", "caution": "Some of these results are doubtful; see the notes after them.", "definitions": "The electron barrier is the sheet's conduction edge less the Fermi level, and the hole barrier the Fermi level less its valence edge. The spacing is between the two facing planes of atoms. The work of separation parts the two without letting either relax.", "free_sheet": {"structure": "litharge type", "lattice_A": [3.755, 3.755], "ionisation_energy_eV": 6.131, "electron_affinity_eV": 2.143}, "values": {"electron_barrier_eV": 1.654, "hole_barrier_eV": 2.334, "work_function_of_slab_underside_eV": 5.022, "vacuum_level_change_on_adding_sheet_eV": -1.138, "rigid_work_of_separation_J_per_m2": 1.819, "spacing_between_outer_planes_A": 2.451}, "cells": [{"contact_thickness": "5 planes", "contact_strains": [0.0303, -0.0286], "area_A2": 84.59, "weight": 0.5, "values": {"electron_barrier_eV": 1.654, "hole_barrier_eV": 2.334, "work_function_of_slab_underside_eV": 5.007, "vacuum_level_change_on_adding_sheet_eV": -1.123, "rigid_work_of_separation_J_per_m2": 1.819, "spacing_between_outer_planes_A": 2.451}, "largest_force_eV_per_A": 0.024, "structure_from_learned_potential": {"cell_A": [[-7.51, 0.0, 0.0], [-3.755, -11.265, 0.0], [0.0, 0.0, 26.703]], "symbols": ["Sn", "Sn", "O", "O", "Sn", "Sn", "O", "O", "Sn", "Sn", "O", "O", "Sn", "Sn", "O", "O", "Sn", "Sn", "O", "O", "Sn", "Sn", "O", "O", "Cr", "Cr", "Cr", "Cr", "Cr", "Cr", "Cr", "Cr", "Cr", "Cr", "Cr", "Cr", "Cr", "Cr", "Cr", "Cr", "Cr", "Cr", "Cr", "Cr", "Cr", "Cr", "Cr", "Cr", "Cr", "Cr", "Cr", "Cr", "Cr", "Cr", "Cr", "Cr", "Cr", "Cr", "Cr", "Cr", "Cr", "Cr", "Cr", "Cr", "Cr", "Cr", "Cr", "Cr", "Cr", "Cr", "Cr", "Cr", "Cr", "Cr", "Cr", "Cr", "Cr", "Cr", "Cr", "Cr", "Cr", "Cr", "Cr", "Cr", "Cr", "Cr", "Cr", "Cr", "Cr", "Cr", "Cr", "Cr", "Cr", "Cr", "Cr", "Cr", "Cr", "Cr", "Cr"], "positions_A": [[-14.295, -11.817, 19.649], [-12.411, -9.91, 17.348], [-14.298, -9.93, 18.46], [-12.413, -11.805, 18.451], [-14.307, -8.058, 19.702], [-12.434, -6.2, 17.354], [-14.288, -6.17, 18.576], [-12.417, -8.054, 18.571], [-10.532, -11.81, 19.653], [-8.648, -9.923, 17.322], [-10.543, -9.928, 18.536], [-8.658, -11.814, 18.484], [-10.519, -8.05, 19.69], [-8.657, -6.156, 17.343], [-10.535, -6.165, 18.463], [-8.656, -8.045, 18.508], [-10.55, -4.283, 19.659], [-8.662, -2.414, 17.317], [-10.538, -2.42, 18.493], [-8.658, -4.274, 18.515], [-6.776, -4.274, 19.673], [-4.924, -2.427, 17.298], [-6.782, -2.411, 18.426], [-4.918, -4.289, 18.464], [-2.516, -7.536, 14.935], [-4.507, -8.976, 14.937], [-6.509, -10.543, 14.93], [-1.254, -3.779, 14.954], [-3.252, -5.216, 14.929], [-5.268, -6.786, 14.908], [-7.251, -8.239, 14.943], [-9.262, -9.772, 14.879], [0.011, -0.015, 14.932], [-2.006, -1.47, 14.911], [-4.004, -3.025, 14.901], [-6.012, -4.501, 14.946], [-8.019, -5.997, 14.896], [-4.76, -0.732, 14.961], [-6.756, -2.249, 14.939], [-8.636, -7.885, 12.952], [-3.129, -9.387, 12.952], [-5.132, -10.889, 12.952], [-7.385, -4.13, 12.952], [-9.387, -5.632, 12.952], [-3.88, -7.134, 12.952], [-5.883, -8.636, 12.952], [-7.885, -10.138, 12.952], [-6.133, -0.376, 12.952], [-0.626, -1.877, 12.952], [-2.628, -3.379, 12.952], [-4.631, -4.881, 12.952], [-6.634, -6.383, 12.952], [-3.379, -1.126, 12.952], [-5.382, -2.628, 12.952], [-7.259, -8.261, 10.932], [-9.262, -9.763, 10.932], [-7.51, 0.0, 10.932], [-6.008, -4.506, 10.932], [-8.01, -6.008, 10.932], [-10.013, -7.51, 10.932], [-4.506, -9.012, 10.932], [-6.508, -10.514, 10.932], [-4.756, -0.751, 10.932], [-6.759, -2.253, 10.932], [-8.761, -3.755, 10.932], [-3.254, -5.257, 10.932], [-5.257, -6.759, 10.932], [-2.003, -1.502, 10.932], [-4.005, -3.004, 10.932], [-5.883, -8.636, 8.918], [-7.885, -10.138, 8.918], [-6.133, -0.376, 8.918], [-4.631, -4.881, 8.918], [-6.634, -6.383, 8.918], [-8.636, -7.885, 8.918], [-3.129, -9.387, 8.918], [-5.132, -10.889, 8.918], [-3.379, -1.126, 8.918], [-5.382, -2.628, 8.918], [-7.385, -4.13, 8.918], [-9.387, -5.632, 8.918], [-3.88, -7.134, 8.918], [-8.136, -1.877, 8.918], [-2.628, -3.379, 8.918], [-4.506, -9.012, 7.0], [-6.508, -10.514, 7.0], [-4.756, -0.751, 7.0], [-3.254, -5.257, 7.0], [-5.257, -6.759, 7.0], [-7.259, -8.261, 7.0], [-9.262, -9.763, 7.0], [-7.51, 0.0, 7.0], [-2.003, -1.502, 7.0], [-4.005, -3.004, 7.0], [-6.008, -4.506, 7.0], [-8.01, -6.008, 7.0], [-2.503, -7.51, 7.0], [-6.759, -2.253, 7.0], [-1.252, -3.755, 7.0]]}, "structure_after_dft": {"cell_A": [[-7.51, 0.0, 0.0], [-3.755, -11.265, 0.0], [0.0, 0.0, 26.703]], "symbols": ["Sn", "Sn", "O", "O", "Sn", "Sn", "O", "O", "Sn", "Sn", "O", "O", "Sn", "Sn", "O", "O", "Sn", "Sn", "O", "O", "Sn", "Sn", "O", "O", "Cr", "Cr", "Cr", "Cr", "Cr", "Cr", "Cr", "Cr", "Cr", "Cr", "Cr", "Cr", "Cr", "Cr", "Cr", "Cr", "Cr", "Cr", "Cr", "Cr", "Cr", "Cr", "Cr", "Cr", "Cr", "Cr", "Cr", "Cr", "Cr", "Cr", "Cr", "Cr", "Cr", "Cr", "Cr", "Cr", "Cr", "Cr", "Cr", "Cr", "Cr", "Cr", "Cr", "Cr", "Cr", "Cr", "Cr", "Cr", "Cr", "Cr", "Cr", "Cr", "Cr", "Cr", "Cr", "Cr", "Cr", "Cr", "Cr", "Cr", "Cr", "Cr", "Cr", "Cr", "Cr", "Cr", "Cr", "Cr", "Cr", "Cr", "Cr", "Cr", "Cr", "Cr", "Cr"], "positions_A": [[-14.257, -11.78, 19.655], [-12.346, -9.885, 17.356], [-14.25, -9.916, 18.432], [-12.376, -11.796, 18.463], [-14.277, -8.063, 19.714], [-12.42, -6.186, 17.373], [-14.276, -6.158, 18.624], [-12.382, -8.024, 18.59], [-10.499, -11.819, 19.661], [-8.645, -9.913, 17.338], [-10.516, -9.912, 18.596], [-8.625, -11.788, 18.498], [-10.484, -8.012, 19.707], [-8.594, -6.139, 17.356], [-10.488, -6.15, 18.444], [-8.624, -8.043, 18.52], [-10.512, -4.287, 19.673], [-8.648, -2.402, 17.316], [-10.514, -2.404, 18.546], [-8.624, -4.25, 18.524], [-6.748, -4.243, 19.683], [-4.854, -2.415, 17.303], [-6.736, -2.397, 18.391], [-4.884, -4.3, 18.497], [-2.503, -7.509, 14.878], [-4.5, -9.007, 14.921], [-6.483, -10.52, 14.863], [-1.281, -3.762, 14.923], [-3.28, -5.252, 14.864], [-5.256, -6.766, 14.899], [-7.257, -8.265, 14.886], [-9.2, -9.765, 14.872], [-0.006, -0.028, 14.885], [-1.96, -1.476, 14.888], [-4.074, -3.017, 14.885], [-6.011, -4.479, 14.897], [-8.065, -5.999, 14.878], [-4.744, -0.748, 14.926], [-6.77, -2.251, 14.874], [-8.636, -7.885, 12.942], [-3.129, -9.387, 12.942], [-5.132, -10.889, 12.942], [-7.385, -4.13, 12.942], [-9.387, -5.632, 12.942], [-3.88, -7.134, 12.942], [-5.883, -8.636, 12.942], [-7.885, -10.138, 12.942], [-6.133, -0.376, 12.942], [-0.626, -1.877, 12.942], [-2.628, -3.379, 12.942], [-4.631, -4.881, 12.942], [-6.634, -6.383, 12.942], [-3.379, -1.126, 12.942], [-5.382, -2.628, 12.942], [-7.259, -8.261, 10.94], [-9.262, -9.763, 10.94], [-7.51, 0.0, 10.94], [-6.008, -4.506, 10.94], [-8.01, -6.008, 10.94], [-10.013, -7.51, 10.94], [-4.506, -9.012, 10.94], [-6.508, -10.514, 10.94], [-4.756, -0.751, 10.94], [-6.759, -2.253, 10.94], [-8.761, -3.755, 10.94], [-3.254, -5.257, 10.94], [-5.257, -6.759, 10.94], [-2.003, -1.502, 10.94], [-4.005, -3.004, 10.94], [-5.883, -8.636, 8.928], [-7.885, -10.138, 8.928], [-6.133, -0.376, 8.928], [-4.631, -4.881, 8.928], [-6.634, -6.383, 8.928], [-8.636, -7.885, 8.928], [-3.129, -9.387, 8.928], [-5.132, -10.889, 8.928], [-3.379, -1.126, 8.928], [-5.382, -2.628, 8.928], [-7.385, -4.13, 8.928], [-9.387, -5.632, 8.928], [-3.88, -7.134, 8.928], [-8.136, -1.877, 8.928], [-2.628, -3.379, 8.928], [-4.506, -9.012, 7.012], [-6.508, -10.514, 7.012], [-4.756, -0.751, 7.012], [-3.254, -5.257, 7.012], [-5.257, -6.759, 7.012], [-7.259, -8.261, 7.012], [-9.262, -9.763, 7.012], [-7.51, 0.0, 7.012], [-2.003, -1.502, 7.012], [-4.005, -3.004, 7.012], [-6.008, -4.506, 7.012], [-8.01, -6.008, 7.012], [-2.503, -7.51, 7.012], [-6.759, -2.253, 7.012], [-1.252, -3.755, 7.012]]}}, {"contact_thickness": "6 planes", "contact_strains": [0.0303, -0.0286], "area_A2": 84.59, "weight": 0.5, "values": {"electron_barrier_eV": 1.654, "hole_barrier_eV": 2.334, "work_function_of_slab_underside_eV": 5.038, "vacuum_level_change_on_adding_sheet_eV": -1.153, "rigid_work_of_separation_J_per_m2": 1.818, "spacing_between_outer_planes_A": 2.451}, "largest_force_eV_per_A": 0.019, "structure_from_learned_potential": {"cell_A": [[-7.51, 0.0, 0.0], [-3.755, -11.265, 0.0], [0.0, 0.0, 28.712]], "symbols": ["Sn", "Sn", "O", "O", "Sn", "Sn", "O", "O", "Sn", "Sn", "O", "O", "Sn", "Sn", "O", "O", "Sn", "Sn", "O", "O", "Sn", "Sn", "O", "O", "Cr", "Cr", "Cr", "Cr", "Cr", "Cr", "Cr", "Cr", "Cr", "Cr", "Cr", "Cr", "Cr", "Cr", "Cr", "Cr", "Cr", "Cr", "Cr", "Cr", "Cr", "Cr", "Cr", "Cr", "Cr", "Cr", "Cr", "Cr", "Cr", "Cr", "Cr", "Cr", "Cr", "Cr", "Cr", "Cr", "Cr", "Cr", "Cr", "Cr", "Cr", "Cr", "Cr", "Cr", "Cr", "Cr", "Cr", "Cr", "Cr", "Cr", "Cr", "Cr", "Cr", "Cr", "Cr", "Cr", "Cr", "Cr", "Cr", "Cr", "Cr", "Cr", "Cr", "Cr", "Cr", "Cr", "Cr", "Cr", "Cr", "Cr", "Cr", "Cr", "Cr", "Cr", "Cr", "Cr", "Cr", "Cr", "Cr", "Cr", "Cr", "Cr", "Cr", "Cr", "Cr", "Cr", "Cr", "Cr", "Cr", "Cr"], "positions_A": [[-14.294, -11.819, 21.659], [-12.41, -9.912, 19.358], [-14.297, -9.933, 20.469], [-12.412, -11.808, 20.46], [-14.307, -8.061, 21.712], [-12.433, -6.203, 19.365], [-14.287, -6.172, 20.588], [-12.417, -8.057, 20.582], [-10.531, -11.812, 21.662], [-8.647, -9.925, 19.331], [-10.542, -9.931, 20.546], [-8.658, -11.816, 20.494], [-10.517, -8.052, 21.699], [-8.655, -6.158, 19.354], [-10.534, -6.167, 20.472], [-8.655, -8.047, 20.517], [-10.55, -4.286, 21.668], [-8.661, -2.417, 19.327], [-10.538, -2.422, 20.503], [-8.656, -4.276, 20.526], [-6.775, -4.276, 21.684], [-4.922, -2.429, 19.308], [-6.781, -2.413, 20.435], [-4.917, -4.291, 20.473], [-2.516, -7.535, 16.944], [-4.507, -8.977, 16.947], [-6.508, -10.542, 16.939], [-1.255, -3.779, 16.963], [-3.253, -5.218, 16.938], [-5.267, -6.785, 16.918], [-7.252, -8.24, 16.952], [-9.261, -9.773, 16.888], [0.012, -0.014, 16.941], [-2.006, -1.471, 16.921], [-4.005, -3.023, 16.91], [-6.013, -4.501, 16.955], [-8.02, -5.997, 16.906], [-4.76, -0.733, 16.97], [-6.757, -2.25, 16.948], [-8.636, -7.885, 14.963], [-3.129, -9.387, 14.963], [-5.132, -10.889, 14.963], [-7.385, -4.13, 14.963], [-9.387, -5.632, 14.963], [-3.88, -7.134, 14.963], [-5.883, -8.636, 14.963], [-7.885, -10.138, 14.963], [-6.133, -0.376, 14.963], [-0.626, -1.877, 14.963], [-2.628, -3.379, 14.963], [-4.631, -4.881, 14.963], [-6.634, -6.383, 14.963], [-3.379, -1.126, 14.963], [-5.382, -2.628, 14.963], [-7.259, -8.261, 12.946], [-9.262, -9.763, 12.946], [-7.51, 0.0, 12.946], [-6.008, -4.506, 12.946], [-8.01, -6.008, 12.946], [-10.013, -7.51, 12.946], [-4.506, -9.012, 12.946], [-6.508, -10.514, 12.946], [-4.756, -0.751, 12.946], [-6.759, -2.253, 12.946], [-8.761, -3.755, 12.946], [-3.254, -5.257, 12.946], [-5.257, -6.759, 12.946], [-2.003, -1.502, 12.946], [-4.005, -3.004, 12.946], [-5.883, -8.636, 10.933], [-7.885, -10.138, 10.933], [-6.133, -0.376, 10.933], [-4.631, -4.881, 10.933], [-6.634, -6.383, 10.933], [-8.636, -7.885, 10.933], [-3.129, -9.387, 10.933], [-5.132, -10.889, 10.933], [-3.379, -1.126, 10.933], [-5.382, -2.628, 10.933], [-7.385, -4.13, 10.933], [-9.387, -5.632, 10.933], [-3.88, -7.134, 10.933], [-8.136, -1.877, 10.933], [-2.628, -3.379, 10.933], [-4.506, -9.012, 8.917], [-6.508, -10.514, 8.917], [-4.756, -0.751, 8.917], [-3.254, -5.257, 8.917], [-5.257, -6.759, 8.917], [-7.259, -8.261, 8.917], [-9.262, -9.763, 8.917], [-7.51, 0.0, 8.917], [-2.003, -1.502, 8.917], [-4.005, -3.004, 8.917], [-6.008, -4.506, 8.917], [-8.01, -6.008, 8.917], [-2.503, -7.51, 8.917], [-6.759, -2.253, 8.917], [-1.252, -3.755, 8.917], [-10.639, -9.387, 7.0], [-5.132, -10.889, 7.0], [-3.379, -1.126, 7.0], [-1.877, -5.632, 7.0], [-3.88, -7.134, 7.0], [-5.883, -8.636, 7.0], [-7.885, -10.138, 7.0], [-6.133, -0.376, 7.0], [-0.626, -1.877, 7.0], [-2.628, -3.379, 7.0], [-4.631, -4.881, 7.0], [-6.634, -6.383, 7.0], [-8.636, -7.885, 7.0], [-5.382, -2.628, 7.0], [-7.385, -4.13, 7.0]]}, "structure_after_dft": {"cell_A": [[-7.51, 0.0, 0.0], [-3.755, -11.265, 0.0], [0.0, 0.0, 28.712]], "symbols": ["Sn", "Sn", "O", "O", "Sn", "Sn", "O", "O", "Sn", "Sn", "O", "O", "Sn", "Sn", "O", "O", "Sn", "Sn", "O", "O", "Sn", "Sn", "O", "O", "Cr", "Cr", "Cr", "Cr", "Cr", "Cr", "Cr", "Cr", "Cr", "Cr", "Cr", "Cr", "Cr", "Cr", "Cr", "Cr", "Cr", "Cr", "Cr", "Cr", "Cr", "Cr", "Cr", "Cr", "Cr", "Cr", "Cr", "Cr", "Cr", "Cr", "Cr", "Cr", "Cr", "Cr", "Cr", "Cr", "Cr", "Cr", "Cr", "Cr", "Cr", "Cr", "Cr", "Cr", "Cr", "Cr", "Cr", "Cr", "Cr", "Cr", "Cr", "Cr", "Cr", "Cr", "Cr", "Cr", "Cr", "Cr", "Cr", "Cr", "Cr", "Cr", "Cr", "Cr", "Cr", "Cr", "Cr", "Cr", "Cr", "Cr", "Cr", "Cr", "Cr", "Cr", "Cr", "Cr", "Cr", "Cr", "Cr", "Cr", "Cr", "Cr", "Cr", "Cr", "Cr", "Cr", "Cr", "Cr", "Cr", "Cr"], "positions_A": [[-14.257, -11.784, 21.666], [-12.346, -9.885, 19.369], [-14.251, -9.918, 20.444], [-12.375, -11.797, 20.475], [-14.278, -8.065, 21.726], [-12.418, -6.191, 19.386], [-14.275, -6.16, 20.633], [-12.381, -8.027, 20.605], [-10.499, -11.82, 21.672], [-8.644, -9.915, 19.35], [-10.515, -9.914, 20.606], [-8.624, -11.791, 20.509], [-10.482, -8.014, 21.72], [-8.595, -6.139, 19.368], [-10.488, -6.152, 20.458], [-8.624, -8.044, 20.532], [-10.512, -4.288, 21.684], [-8.646, -2.403, 19.327], [-10.513, -2.406, 20.556], [-8.624, -4.253, 20.538], [-6.746, -4.246, 21.695], [-4.856, -2.418, 19.313], [-6.736, -2.4, 20.405], [-4.883, -4.302, 20.508], [-2.501, -7.507, 16.89], [-4.506, -9.008, 16.932], [-6.485, -10.518, 16.876], [-1.273, -3.762, 16.934], [-3.277, -5.254, 16.877], [-5.251, -6.764, 16.91], [-7.261, -8.267, 16.898], [-9.202, -9.764, 16.884], [-0.011, -0.03, 16.899], [-1.961, -1.476, 16.9], [-4.07, -3.016, 16.897], [-6.005, -4.478, 16.91], [-8.065, -6.001, 16.89], [-4.75, -0.748, 16.936], [-6.769, -2.251, 16.885], [-8.636, -7.885, 14.946], [-3.129, -9.387, 14.946], [-5.132, -10.889, 14.946], [-7.385, -4.13, 14.946], [-9.387, -5.632, 14.946], [-3.88, -7.134, 14.946], [-5.883, -8.636, 14.946], [-7.885, -10.138, 14.946], [-6.133, -0.376, 14.946], [-0.626, -1.877, 14.946], [-2.628, -3.379, 14.946], [-4.631, -4.881, 14.946], [-6.634, -6.383, 14.946], [-3.379, -1.126, 14.946], [-5.382, -2.628, 14.946], [-7.259, -8.261, 12.943], [-9.262, -9.763, 12.943], [-7.51, 0.0, 12.943], [-6.008, -4.506, 12.943], [-8.01, -6.008, 12.943], [-10.013, -7.51, 12.943], [-4.506, -9.012, 12.943], [-6.508, -10.514, 12.943], [-4.756, -0.751, 12.943], [-6.759, -2.253, 12.943], [-8.761, -3.755, 12.943], [-3.254, -5.257, 12.943], [-5.257, -6.759, 12.943], [-2.003, -1.502, 12.943], [-4.005, -3.004, 12.943], [-5.883, -8.636, 10.942], [-7.885, -10.138, 10.942], [-6.133, -0.376, 10.942], [-4.631, -4.881, 10.942], [-6.634, -6.383, 10.942], [-8.636, -7.885, 10.942], [-3.129, -9.387, 10.942], [-5.132, -10.889, 10.942], [-3.379, -1.126, 10.942], [-5.382, -2.628, 10.942], [-7.385, -4.13, 10.942], [-9.387, -5.632, 10.942], [-3.88, -7.134, 10.942], [-8.136, -1.877, 10.942], [-2.628, -3.379, 10.942], [-4.506, -9.012, 8.93], [-6.508, -10.514, 8.93], [-4.756, -0.751, 8.93], [-3.254, -5.257, 8.93], [-5.257, -6.759, 8.93], [-7.259, -8.261, 8.93], [-9.262, -9.763, 8.93], [-7.51, 0.0, 8.93], [-2.003, -1.502, 8.93], [-4.005, -3.004, 8.93], [-6.008, -4.506, 8.93], [-8.01, -6.008, 8.93], [-2.503, -7.51, 8.93], [-6.759, -2.253, 8.93], [-1.252, -3.755, 8.93], [-10.639, -9.387, 7.011], [-5.132, -10.889, 7.011], [-3.379, -1.126, 7.011], [-1.877, -5.632, 7.011], [-3.88, -7.134, 7.011], [-5.883, -8.636, 7.011], [-7.885, -10.138, 7.011], [-6.133, -0.376, 7.011], [-0.626, -1.877, 7.011], [-2.628, -3.379, 7.011], [-4.631, -4.881, 7.011], [-6.634, -6.383, 7.011], [-8.636, -7.885, 7.011], [-5.382, -2.628, 7.011], [-7.385, -4.13, 7.011]]}}], "notes_on_the_results": {"notes": ["the sheet is chemically bound, by over 1 J/m², so mixed states may lie in its gap, and the barriers only say where the free sheet's edges would lie"]}, "run_times": ["starting structure from the learned potential PET-MAD, 2 runs (99 to 114 atoms): 42 to 63 s each on 16 vCPUs (AMD EPYC).", "r²SCAN+rVV10 relaxation in our DFT code, 2 runs (99 to 114 atoms): 356 to 884 s each on 60 vCPUs (AMD EPYC, Intel Xeon).", "r²SCAN+rVV10 single point in our DFT code, 2 runs (99 to 114 atoms): 160 to 255 s each on 60 vCPUs (AMD EPYC, Intel Xeon).", "r²SCAN+rVV10 single points on the whole and its two parts in our DFT code, 2 runs (99 to 114 atoms): 174 to 305 s each on 60 vCPUs (AMD EPYC)."]}